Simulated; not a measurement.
{"formula": "Mn23C6", "space_group": "Fm-3m", "property": "dilute substitutional solute", "of": {"solute": "Y", "on_the_site_of": "Mn"}, "method": {"name": "r²SCAN supercell, relaxed in a fixed cell and corrected for its strain", "program": "dft", "known_error": "In pure non-magnetic metals, plain r²SCAN missed 22 measured heats of solution by 0.13 eV on average and up to 0.5, 32 changes of volume by 0.6 Å³ and up to 3.8, with transition metals' the worst, and 18 bindings with a vacancy by 0.07 eV and up to 0.2, and all three heats at saturation were 0.3 to 0.7 eV too high; no compound was checked; no magnet was checked in this functional."}, "notes": ["An element's sites are numbered in the order in which the structure lists them.", "The remaining notes are on the crystal's structure and ground state.", "A non-collinear magnetic order, of which none was calculated, may be lower.", "r²SCAN can give a metal moments that are too large, or that the real one lacks, and can choose the wrong order.", "r²SCAN's large moments on Mn made several metals' volumes over 5% too large in our tests."], "caution": "The crystal's structure or ground state is in some doubt; see the notes after the results.", "structure": {"cell": {"a": 10.651}, "sites": [["Mn", "4a", 0, 0, 0], ["Mn", "8c", 0.25, 0.25, 0.25], ["Mn", "32f", 0.384, 0.384, 0.384], ["Mn", "48h", 0, 0.1687, 0.1687], ["C", "24e", 0.2832, 0, 0]], "relaxed_in": "r²SCAN", "starting_structure": "a measured one from the Crystallography Open Database"}, "values": {"heat_of_solution_from_its_element_eV": null, "heat_of_solution_at_saturation_eV": null, "change_of_volume_Å3_per_solute_atom": null}, "ground_state": {"method": "r²SCAN", "program": "dft", "energy_above_hull_meV_per_atom": 94, "magnetic_order": "ferrimagnetic", "kind_of_order_is_decided_in_this_method": false}, "notes_on_the_results": {"notes": ["One atom of Y took the place of one of Mn in a ferrimagnetic supercell of 116 atoms that repeats every 10.6 Å, and the atoms were relaxed in the fixed cell. Each of six unlike sites was calculated.", "With the Y on Mn2, a check fails. It changes the moments of atoms over 5.2 Å away by up to 0.6 μB, so the supercell has left the crystal's magnetic state. So the numbers below are only as calculated, and none counts as a value.", "Its heat of solution on Mn2 is 1.65 eV, counted from hcp Y (space group P6_3/mmc, ferromagnetic in r²SCAN, unlike the real metal; the moments lower that metal by about 40 meV per Y atom). By these energies the host lies above a mixture of other phases, and so can't grow in equilibrium. The conditions that those would set stand in for its growth, with a chemical potential, counted from the element at 0 K, of −0.07 eV for Mn. The heat would be 2.29 eV on Mn3, 2.53 eV on Mn4, 2.53 eV on Mn4, 2.62 eV on Mn4 and 3.18 eV on Mn1. At saturation the heat on Mn2 is 2.85 eV, with chemical potentials, counted from the elements at 0 K, of −1.20 eV for Y and −0.07 eV for Mn, in equilibrium with solid Mn₄C from our own calculations, solid Mn₂C (structure by analogy) and solid YMnC₂ (structure by analogy). That heat depends on how stable solid Mn₄C, solid Mn₂C and solid YMnC₂ really are, for which only a predicted structure was used. The higher the heat at saturation, the less dissolves there. The other elements' sites weren't calculated, and may be cheaper. The host lies 94 meV per atom above its competing phases of other formulas, and is taken as level with them for the chemical potentials, which is a convention: setting them by the host and some of those phases could move a heat by many times that much.", "With the Y on Mn2, relaxing moves the nearest atoms: 16 Mn by 0.07 Å outwards on average. The Y stays on the site, and as nearest neighbours has 16 Mn at 2.60 to 3.00 Å. By the cell's stress and the host's bulk modulus, each atom of Y would swell the crystal by 12.3 Å³, or 118% of a mean atom's volume. For the fixed cell's strain, 0.04 eV has been taken off its energy there. For a large misfit, larger cells changed the heats by up to 0.2 eV in our three tests, and may change them by more. The Y has next to no moment. It changes the crystal's net moment by +3.96 μB.", "On Mn3 the Y would change the volume by +17.0 Å³, and has 3 C at 2.37 to 2.41 Å and 10 Mn at 2.61 to 2.78 Å. On Mn4 it would change the volume by +16.6 Å³, and has 2 C at 2.40 Å and 10 Mn at 2.56 to 2.79 Å. On Mn4 it would change the volume by +16.7 Å³, and has 2 C at 2.40 Å and 10 Mn at 2.57 to 2.76 Å. On Mn4 it would change the volume by +14.9 Å³, and has 2 C at 2.39 Å and 10 Mn at 2.50 to 2.75 Å.", "No site between the atoms was calculated. Each cell was relaxed again after the Y had been pushed 0.3 Å off its place, so that no symmetry could hold it. That gained no more than 0.02 eV. A lower form may still have been missed. Zero-point motion and the entropy of vibrations are left out.", "The remaining notes are on the crystal's structure and ground state.", "The magnetic order is undecided, since the lowest states are too close to rank with confidence.", "In its magnetic order, a distortion strains the crystal by up to 0.4% and shifts atoms by up to 0.10 Å, which is averaged out in the structure that is given."]}, "run_times": {"this_property": ["Choice of a supercell, 2 runs: 1 s each on 16 vCPUs (Intel Xeon).", "r²SCAN single point, 5 runs (spin-polarised): from 69 s (29 atoms, 8×8×8 k-mesh) to 12 min (116 atoms, 128 k-points) on 16 vCPUs (AMD EPYC), summing to 23 min.", "r²SCAN single point, 4 runs (116 atoms, 128 k-points, spin-polarised): 6.9 to 16 min each on 32 vCPUs, summing to 39 min.", "r²SCAN relaxation in a fixed cell, 18 runs (116 atoms, 3×3×3 k-mesh, spin-polarised): from 3.8 min (6 steps) to 26 min (9 steps) on 16 vCPUs (AMD EPYC), summing to 4.1 h.", "Together these used 93 vCPU-hours.", "Its runs, timed or not, include those on the perfect crystal, but not any shared ones behind its elements' energies and its competing phases."]}}